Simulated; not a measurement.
{"formula": "InSb2Se", "space_group": "P2_1/m", "property": "electric field gradients and quadrupole couplings", "method": {"name": "r²SCAN+rVV10", "program": "dft", "known_error": "In our tests on 74 crystals, 83 quadrupole couplings of various elements lay typically 10% from the measured ones, and within 25% four times in five, though small ones can be far off."}, "notes": ["The gradients are for atoms at rest. Vzz is the tensor's principal value of largest size. A coupling is the size of eQVzz/h, for the isotope's tabulated quadrupole moment Q (Stone, IAEA, INDC(NDS)-0833, 2021). A site's number counts its element's sites in the structure's order.", "Spin–orbit coupling is left out, which can move the gradients at and beside In and Sb. In our tests it moved some heavy elements' by next to nothing, and Bi's in Bi₂Se₃ by over half."], "caution": "Some of these results are doubtful; see the notes after them.", "values": {"sites": {"In": {"Vzz_1e21_V_per_m2": 8.98, "asymmetry": 0.33, "isotope": "115In", "quadrupole_coupling_size_MHz": 168, "highest_NQR_line_MHz": 27.7}, "Sb1": {"Vzz_1e21_V_per_m2": 8.07, "asymmetry": 0.62, "Vzz_axis": "at 72° to its shortest bond (to Sb)", "isotope": "121Sb", "quadrupole_coupling_size_MHz": 106, "highest_NQR_line_MHz": 29.8}, "Sb2": {"Vzz_1e21_V_per_m2": -6.32, "asymmetry": 0.42, "Vzz_axis": "at 53° to its shortest bond (to Sb)", "isotope": "121Sb", "quadrupole_coupling_size_MHz": 82.9, "highest_NQR_line_MHz": 24.1}, "Se": {"Vzz_1e21_V_per_m2": -6.54, "asymmetry": 0.13}}}, "structure": {"cell": {"a": 6.293, "b": 4.081, "c": 9.205, "beta": 104.88}, "sites": [["In", "2e", 0.1354, 0.25, 0.3777], ["Sb", "2e", 0.4638, 0.25, 0.8871], ["Sb", "2e", 0.9169, 0.25, 0.8773], ["Se", "2e", 0.7203, 0.25, 0.4277]], "relaxed_in": "r²SCAN+rVV10", "starting_structure": "a calculated one from the Alexandria database"}, "ground_state": {"method": "r²SCAN+rVV10", "program": "dft", "energy_above_hull_meV_per_atom": 71, "magnetic_order": "none"}, "notes_on_the_results": {"notes": ["By Löwdin's projections, Sb1's p orbital along the axis of Vzz holds 0.98 electrons, and the two across it 1.06 each on average; Sb2's p orbital along the axis of Vzz holds 1.10 electrons, and the two across it 1.06 each on average. These counts move charge from anions to cations, so they compare only between sites with like neighbours, and to about 0.03 electron. In our tests an imbalance of under 0.2 electron followed the gradient poorly.", "At In and Se, a coarser mesh of k-points may change the gradient by up to a quarter, or by 0.04 × 10²¹ V/m² where it is small."]}, "run_times": {"this_property": ["r²SCAN+rVV10 single point with electric field gradients, 2 runs (8 atoms): 18 s (770 k-points) and 22 s (1,764 k-points) on 16 vCPUs (AMD EPYC).", "r²SCAN+rVV10 single point (8 atoms, 392 k-points): 16 s on 16 vCPUs (AMD EPYC).", "Together these used 15 vCPU-minutes."]}}